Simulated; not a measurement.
{"formula": "CrSnF4", "space_group": "I4_1md", "property": "Mössbauer parameters", "of": {"nucleus": "119Sn"}, "method": {"name": "r²SCAN", "program": "dft", "known_error": "In our tests its isomer shifts missed 27 measured ones by 0.12 mm/s on average, and its splittings were typically a quarter off, and too large for tin(II)."}, "notes": ["The parameters are for atoms at rest. Velocities are for the γ ray of 23.87 keV. They are calculated without the U, on the structure and in the magnetic order that r²SCAN+U gave. The splitting has the sign of eQVzz, for the excited level's tabulated quadrupole moment Q of −132 mb (Stone, IAEA, INDC(NDS)-0833, 2021).", "The hyperfine field rests on the calculated magnetic order, leaves out its orbital and dipolar parts, and isn't given as a value. At Sb in Pd₂MnSb it was 15% too large (Phys. Rev. C 13, OSTI 7362589).", "The isomer shift is against CaSnO₃ or SnO₂, from the density at the nucleus by a straight line that is fitted to the measured shifts of 27 sites. How well it ranks similar crystals hasn't been tested.", "Spin–orbit coupling is left out, which can move the gradients at and beside Sn. In our tests it moved some heavy elements' by next to nothing, and Bi's in Bi₂Se₃ by over half.", "The gradients are those of the magnetic state, whose order, uneven filling of the orbitals or slight distortion can give a site a gradient or an asymmetry that the structure's symmetry forbids.", "Where the asymmetry is near 1, the signs and Vzz's axis say little.", "The remaining notes are on the crystal's structure and ground state.", "In our tests on five chlorides and bromides, the gap in r²SCAN with a U was up to 1.5 eV too narrow. We have tested no fluoride, whose gap may be several eV too narrow.", "r²SCAN+U can choose the wrong magnetic order, or give one to a crystal that really has none."], "caution": "The crystal's structure or ground state is in some doubt; see the notes after the results.", "values": {"sites": {"Sn": {"isomer_shift_mm_per_s": 4.31, "quadrupole_splitting_mm_per_s": 0.59, "Vzz_1e21_V_per_m2": 6.21, "asymmetry": 1.0, "contact_hyperfine_field_T": null}}}, "structure": {"cell": {"a": 7.194, "c": 7.246}, "sites": [["Cr", "4a", 0, 0, 0], ["Sn", "4a", 0, 0, 0.4953], ["F", "8b", 0, 0.2758, 0.0296], ["F", "8b", 0, 0.3216, 0.4916]], "relaxed_in": "r²SCAN+U (U = 1 eV on Cr)", "starting_structure": "a calculated one from the Alexandria database"}, "ground_state": {"method": "r²SCAN+U", "program": "dft", "energy_above_hull_meV_per_atom": 211, "magnetic_order": "ferromagnetic"}, "notes_on_the_results": {"notes": ["At Sn the asymmetry is so near 1 that the quadrupole splitting and Vzz have no sign.", "At Sn the calculation gives a contact hyperfine field of −9.0 T, counted as positive along the crystal's net spin moment.", "By Löwdin's projections, Sn's valence shell holds 1.87 s and 0.98 p electrons, of which the p orbital along the axis of Vzz holds 0.36 electrons, and the two across it 0.31 each on average. These counts move charge from anions to cations, so they compare only between sites with like neighbours, and to about 0.03 electron. In our tests an imbalance of under 0.2 electron followed the gradient poorly. In a few test crystals an s electron was worth about +3.6 mm/s of shift, and a p electron −0.4.", "The remaining notes are on the crystal's structure and ground state.", "Another structure of this formula, one from Alexandria in space group C2/c, lies 129 meV per atom below the crystal.", "The electrons with a U may settle in several states, and this is the lowest that a search found in this cell."]}, "run_times": {"this_property": ["r²SCAN single point, 3 runs (12 atoms, spin-polarised): from 20 s (4×4×4 k-mesh) to 41 s (192 k-points) on 4 vCPUs (AMD EPYC), summing to 1.7 min.", "r²SCAN single point with electric field gradients (12 atoms, 192 k-points, spin-polarised): 34 s on 4 vCPUs (AMD EPYC).", "Together these used 9.1 vCPU-minutes."]}}